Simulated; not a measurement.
{"material": "amorphous Zr₅₃Hf₄₇ oxide", "family": "amorphous high-κ oxides", "design": {"base": "Zr", "second": "Hf", "second_percent": 47, "third": null, "third_percent": 0, "fourth": null, "fourth_percent": 0, "nitrogen": 0}, "nominal_atomic_percent": {"Hf": 15.67, "O": 66.67, "Zr": 17.67}, "method": "One cell of this glass, which learned potentials quenched from the melt and DFT then relaxed. One cell's values scatter about the glass's. Springs kept the hot anions from pairing. So fast a quench leaves more disorder than a real glass has, and the composition may really crystallise or unmix. VASP then calculated the cells in r²SCAN+rVV10 at one k-point, without spin. A cell counts as relaxed if no force is over 0.15 eV/Å. A learned potential proposes how the ions follow a strain or a field, and directions in which it slides are pinned. That can leave one cell's modulus a fifth too high. The moduli are Voigt's averages, an upper bound. Neighbours are counted within 1.32 times the cation's usual distance to its three nearest anions, and their means are over the cations. The mean bond length averages each kind of bond's median. The formation energy is from the elements' crystals and molecules, whose runs had their own cutoff and k-meshes, with no correction. The electrons' responses are plain r²SCAN's. The spectrum is of independent electrons on a finer mesh, with the empty bands raised by HSE06's shift. Tauc's line is fitted where α is 30,000 to 200,000 per cm, and no gap is given where it ends well below the cells' lowest transitions. The index is at 633 nm, from ε∞ in a finite field, with that spectrum's dispersion.", "check_against_measurements": {"summary": "Against measurements on dense films and bulk glasses of oxides and oxynitrides, this method's mean error, and its root-mean-square error in a change, were: density 1% low and 5% (45 cases); Young's modulus 18% low and 21% (29 cases); index 1% high and 3% (34 cases); dielectric constant κ 3% low and 37% (76 cases); Tauc gap 13% low and 23% (31 cases, and 1 with no value). Over amorphous materials of all sorts, they were 1% high and 2% for 50 bond lengths, and 1% high and 13% for 53 coordination numbers. No formation energy or thermal conductivity was compared.", "properties": {"density": {"bar": "met", "least_change_taken_as_resolved": "12%"}, "Young's modulus": {"bar": "missed, with an error in a change of 21% (23% among films), against a bar of 11% and 64% for predicting no change", "least_change_taken_as_resolved": "26%"}, "refractive index": {"bar": "missed, with an error in a change of 4.1% among films, against a bar of 3.5% and 19% for predicting no change", "least_change_taken_as_resolved": "7%"}, "dielectric constant κ": {"bar": "missed, with an error in a change of 37% (45% among films), against a bar of 15% and 90% for predicting no change", "least_change_taken_as_resolved": "57%"}, "Tauc gap": {"bar": "missed, with an error in a change of 23%, against a bar of 9% and 39% for predicting no change", "least_change_taken_as_resolved": "26%"}, "mean bond length": {"bar": "missed, with an error in a change of 2.7% among films, against a bar of 2% and 22% for predicting no change", "least_change_taken_as_resolved": "4%"}, "mean coordination number": {"bar": "missed, with an error in a change of 13% (15% among films), against a bar of 10% and 69% for predicting no change", "least_change_taken_as_resolved": "17%"}}}, "known_limit": "In the comparison with measurements, five of nine films with much La or Zr had a calculated κ of 1.6 to 1.8 times the measured one, though two of LaLuO₃ had a third too little. So a rise in κ that comes from adding either may not be real.", "atoms_in_the_cell": {"Hf": 16, "O": 68, "Zr": 18}, "density_g_per_cm3": 7.364, "youngs_modulus_gpa": 113.427, "mean_coordination": 6.382, "mean_bond_length_angstrom": 2.112, "formation_energy_ev_per_atom": -3.695, "bulk_modulus_gpa": 110.482, "shear_modulus_gpa": 42.677, "failures": [], "structure_from_the_learned_potential": {"cubic_cell_side_angstrom": 10.816, "positions_angstrom": {"Hf": [[4.724, 8.146, 1.288], [9.005, 1.667, 4.525], [5.859, 3.207, 7.848], [9.297, 9.307, 5.807], [2.192, 2.302, 8.671], [1.454, 0.042, 0.086], [10.269, 9.804, 8.76], [9.576, 10.622, 2.079], [7.254, 4.452, 4.866], [0.373, 5.203, 8.406], [9.572, 3.823, 2.173], [4.746, 4.634, 2.822], [5.011, 8.312, 7.143], [7.192, 8.187, 9.796], [3.196, 5.594, 7.469], [1.251, 0.508, 5.739]], "O": [[5.07, 10.25, 1.911], [3.989, 6.443, 2.595], [8.339, 3.033, 5.886], [5.247, 8.777, 10.176], [5.633, 1.789, 6.397], [10.201, 6.348, 6.964], [3.287, 10.147, 10.566], [1.198, 0.593, 8.968], [6.707, 7.565, 7.92], [8.108, 6.26, 5.294], [1.702, 6.882, 8.252], [9.144, 8.698, 10.31], [4.156, 2.008, 2.042], [8.378, 0.318, 6.061], [6.409, 6.988, 0.625], [9.03, 8.606, 7.674], [9.2, 4.474, 8.179], [0.749, 6.863, 2.014], [10.277, 10.397, 4.117], [2.417, 2.092, 10.764], [10.209, 7.817, 4.604], [3.032, 8.799, 2.563], [7.407, 0.592, 3.788], [8.843, 5.725, 1.512], [6.717, 4.787, 6.921], [4.25, 6.68, 5.951], [4.742, 9.239, 5.303], [10.036, 1.799, 2.715], [5.696, 4.228, 9.678], [4.215, 6.961, 8.499], [8.743, 8.497, 2.261], [2.409, 4.454, 9.129], [0.922, 9.017, 9.904], [2.116, 9.82, 4.585], [1.806, 0.642, 2.012], [1.471, 4.962, 6.503], [2.612, 1.532, 6.765], [0.732, 3.965, 1.564], [7.499, 2.351, 8.632], [3.039, 3.883, 3.789], [3.659, 9.517, 8.064], [0.24, 9.942, 6.834], [3.303, 4.279, 1.197], [0.227, 5.992, 10.365], [8.465, 3.277, 0.422], [0.388, 3.11, 8.31], [5.955, 10.155, 7.482], [4.878, 0.885, 4.197], [10.248, 4.646, 3.955], [5.909, 3.877, 1.37], [7.139, 10.321, 9.712], [8.02, 3.211, 3.389], [4.04, 3.825, 6.949], [2.315, 1.565, 4.208], [9.392, 0.78, 8.679], [1.877, 7.046, 4.463], [7.455, 8.872, 5.073], [5.445, 3.662, 4.491], [8.114, 6.294, 9.617], [0.279, 9.325, 1.59], [5.703, 8.129, 3.136], [5.899, 1.426, 0.083], [6.535, 5.656, 3.343], [3.129, 7.184, 0.266], [7.813, 0.382, 1.339], [4.35, 1.935, 8.944], [10.598, 1.841, 5.864], [10.137, 0.514, 0.248]], "Zr": [[2.151, 2.705, 2.29], [4.484, 2.93, 0.025], [1.828, 5.682, 0.781], [7.52, 7.479, 3.575], [6.286, 10.787, 5.558], [9.371, 2.5, 7.563], [7.248, 5.004, 0.169], [0.888, 8.602, 3.425], [0.266, 5.937, 5.163], [9.926, 7.399, 0.828], [3.848, 7.68, 4.25], [5.109, 10.696, 9.356], [6.107, 1.076, 2.239], [8.203, 6.176, 7.454], [2.775, 8.257, 9.363], [3.365, 10.769, 3.116], [8.153, 1.228, 10.3], [3.887, 2.536, 5.295]]}}, "structure_relaxed_by_dft": {"cubic_cell_side_angstrom": 10.8, "positions_angstrom": {"Hf": [[4.716, 8.143, 1.287], [8.998, 1.668, 4.511], [5.849, 3.204, 7.839], [9.288, 9.284, 5.8], [2.189, 2.3, 8.652], [1.447, 0.053, 0.078], [10.26, 9.786, 8.747], [9.569, 10.602, 2.077], [7.253, 4.443, 4.846], [0.351, 5.194, 8.389], [9.55, 3.816, 2.157], [4.735, 4.627, 2.831], [5.001, 8.303, 7.137], [7.192, 8.19, 9.772], [3.184, 5.591, 7.473], [1.25, 0.484, 5.71]], "O": [[5.08, 10.24, 1.899], [4.0, 6.438, 2.607], [8.324, 3.025, 5.87], [5.236, 8.754, 10.14], [5.628, 1.787, 6.395], [10.188, 6.362, 6.96], [3.286, 10.116, 10.565], [1.19, 0.593, 8.942], [6.689, 7.55, 7.91], [8.095, 6.258, 5.286], [1.703, 6.867, 8.253], [9.141, 8.706, 10.298], [4.139, 2.001, 2.047], [8.382, 0.32, 6.064], [6.416, 6.996, 0.631], [8.993, 8.593, 7.668], [9.174, 4.467, 8.151], [0.766, 6.854, 1.968], [10.281, 10.39, 4.116], [2.409, 2.079, 10.742], [10.198, 7.804, 4.588], [3.03, 8.783, 2.539], [7.409, 0.586, 3.787], [8.823, 5.718, 1.525], [6.69, 4.783, 6.893], [4.204, 6.673, 5.95], [4.757, 9.224, 5.296], [10.05, 1.807, 2.712], [5.675, 4.231, 9.661], [4.214, 6.953, 8.493], [8.74, 8.501, 2.257], [2.393, 4.463, 9.176], [0.929, 9.006, 9.889], [2.14, 9.769, 4.575], [1.802, 0.632, 2.008], [1.464, 4.956, 6.503], [2.599, 1.509, 6.754], [0.723, 3.967, 1.556], [7.49, 2.355, 8.622], [3.027, 3.862, 3.801], [3.643, 9.51, 8.046], [0.241, 9.91, 6.82], [3.295, 4.264, 1.216], [0.189, 5.978, 10.328], [8.445, 3.286, 0.414], [0.39, 3.107, 8.283], [5.949, 10.137, 7.484], [4.876, 0.881, 4.196], [10.19, 4.628, 3.955], [5.895, 3.863, 1.373], [7.125, 10.31, 9.717], [7.989, 3.186, 3.358], [4.002, 3.798, 6.981], [2.306, 1.541, 4.205], [9.377, 0.773, 8.666], [1.865, 7.017, 4.434], [7.444, 8.856, 5.072], [5.433, 3.665, 4.504], [8.112, 6.298, 9.608], [0.286, 9.315, 1.573], [5.694, 8.123, 3.131], [5.886, 1.432, 0.088], [6.531, 5.641, 3.326], [3.146, 7.152, 0.271], [7.813, 0.413, 1.349], [4.342, 1.93, 8.932], [10.586, 1.824, 5.856], [10.131, 0.521, 0.245]], "Zr": [[2.13, 2.694, 2.307], [4.467, 2.935, 0.027], [1.829, 5.642, 0.715], [7.509, 7.467, 3.554], [6.291, 10.767, 5.559], [9.362, 2.481, 7.543], [7.221, 5.019, 0.174], [0.9, 8.574, 3.395], [0.261, 5.925, 5.153], [9.917, 7.381, 0.809], [3.836, 7.688, 4.249], [5.098, 10.69, 9.355], [6.108, 1.104, 2.244], [8.182, 6.171, 7.431], [2.787, 8.251, 9.363], [3.373, 10.756, 3.089], [8.144, 1.239, 10.288], [3.879, 2.52, 5.3]]}}, "run_times": ["melt and quench on the learned potential PET-MAD-S 1.6 (with VASP's single points, to correct its pressure), 6 runs (102 atoms): 5,596 to 9,571 s each on 4 vCPUs (AMD EPYC).", "r²SCAN+rVV10 relaxation in VASP, 6 runs (102 atoms): 325 to 470 s each on 16 vCPUs (AMD EPYC, Intel Xeon).", "r²SCAN response to a field in VASP, 4 runs (102 atoms): 915 to 2,223 s each on 16 vCPUs (AMD EPYC, Intel Xeon).", "r²SCAN+rVV10 force constants in VASP, 4 runs (102 atoms): 499 to 1,053 s each on 16 vCPUs (AMD EPYC, Intel Xeon).", "r²SCAN+rVV10 elastic constants in VASP, 6 runs (102 atoms): 938 to 2,240 s each on 16 vCPUs (AMD EPYC, Intel Xeon).", "HSE06 levels in VASP, 4 runs (102 atoms): 191 to 366 s each on 16 vCPUs (AMD EPYC, Intel Xeon).", "r²SCAN optical spectrum in VASP, 4 runs (102 atoms): 619 to 1,322 s each on 16 vCPUs (AMD EPYC, Intel Xeon)."]}